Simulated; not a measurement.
{"formula": "La3Pd8Zn3", "space_group": "C2/m", "property": "plasma frequency and Fermi velocity", "method": {"name": "r²SCAN", "program": "The DFT code and BoltzTraP2 26.3.1", "known_error": "In our tests on 28 metals, its plasma frequencies missed the measured ones by 13% in the median and were mostly too high, most of all in the magnets Fe and FeSn, at 1.7 and 2.6 times the measured."}, "notes": ["BoltzTraP2 interpolated the bands from 1566 irreducible k-points. The sums over the Fermi surface are at 300 K, without spin–orbit coupling. The plasma frequency is Drude's, unscreened. All electrons are taken to have one mean free path λ, which isn't calculated. Correlations that make electrons heavier are left out."], "values": {"plasma_frequency_eV": 3.44, "rms_fermi_velocity_1e5_m_per_s": 4.08, "resistivity_times_mean_free_path_1e-16_ohm_m2": 18.6, "lowest_plasma_frequency_eV": 3.13, "highest_plasma_frequency_eV": 3.64, "resistivity_times_mean_free_path_along_best_axis_1e-16_ohm_m2": 16.4, "resistivity_times_mean_free_path_along_worst_axis_1e-16_ohm_m2": 23.1}, "structure": {"cell": {"a": 15.867, "b": 4.432, "c": 9.099, "beta": 123.45}, "sites": [["La", "2a", 0, 0, 0], ["La", "4i", 0.3018, 0, 0.327], ["Pd", "4i", 0.1204, 0, 0.3975], ["Pd", "4i", 0.1259, 0, 0.8401], ["Pd", "4i", 0.3404, 0, 0.7293], ["Pd", "4i", 0.4958, 0, 0.3176], ["Zn", "2c", 0, 0, 0.5], ["Zn", "4i", 0.3243, 0, 0.9912]], "relaxed_in": "r²SCAN", "starting_structure": "a calculated one from the Alexandria database"}, "ground_state": {"method": "r²SCAN", "program": "dft", "energy_above_hull_meV_per_atom": 45, "magnetic_order": "none"}, "notes_on_the_results": {"notes": ["The plasma frequency is 3.64 eV along b, 3.51 at 18° from c and 3.13 at 18° from the normal to the bc plane, with a root mean square of 3.44. On their own k-mesh, these sums have 0.52 states per eV and atom at the Fermi level.", "The resistivity times λ is 16.4 × 10⁻¹⁶ Ω m² along b, 17.4 at 8° from c and 23.1 at 8° from the normal to the bc plane, with a harmonic mean of 18.6."]}, "run_times": {"this_property": ["r²SCAN single point with band energies, 8 runs (14 atoms, 189 k-points): from 26 s (bands at 242 k-points) to 56 s (bands at 320 k-points) on 16 vCPUs, summing to 5.1 min.", "BoltzTraP2, band interpolation and Boltzmann transport, 4 runs (14 atoms, 6 bands): from 2 s (85 irreducible k-points) to 17 s (1,566 irreducible k-points) on 4 vCPUs (AMD EPYC), summing to 26 s.", "Together these used 83 vCPU-minutes."]}}